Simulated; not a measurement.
{"formula": "La2IrSn2", "space_group": "C2/m", "property": "optical response and colour of a metal", "method": {"name": "r²SCAN", "program": "dft", "known_error": "In our tests on 21 metals, its reflectance near 633 nm missed the measured one by 4 percentage points in the median, but by 19 to 28 in copper, TiN and AuAl₂, and in an earlier test by 38 in VN."}, "notes": ["The spectrum is that of independent particles, without local fields or spin–orbit coupling. The free electrons' damping isn't calculated, but taken as 0.1 eV. The transitions between bands are smeared by 0.1 eV, and their lifetimes, which would smooth peaks and dips, are left out.", "A reflectance is a flat surface's at normal incidence, and the colour is that of its mirror reflection in daylight. They and ε are means over polarisations. The film is free-standing and has that mean ε, and the sunlight is AM1.5G. The sphere is far smaller than the wavelength, and a value for a range is a mean over photon energy.", "r²SCAN misplaces the f levels of La, so the transitions from or to them are unreliable.", "The lowest plasmon is taken as the first energy at which ε₁ rises through zero with an ε₂ under 2, or under 5 if that zero is sharp. The strongest peak of energy loss can lie far higher. Over 8 eV ε₁ often grazes zero, so the plasmon can be many eV wide, and another zero could have counted. Its energy hasn't been tested against measurement."], "structure": {"cell": {"a": 11.556, "b": 4.624, "c": 11.407, "beta": 116.37}, "sites": [["La", "4i", 0.0015, 0, 0.1676], ["La", "4i", 0.1927, 0, 0.6291], ["Ir", "4i", 0.2736, 0, 0.1722], ["Sn", "4i", 0.3347, 0, 0.9521], ["Sn", "4i", 0.4833, 0, 0.6206]], "relaxed_in": "r²SCAN", "starting_structure": "a calculated one from the Alexandria database"}, "values": {"unscreened_plasma_energy_of_free_electrons_eV": 2.36, "least_unscreened_plasma_energy_over_polarisations_eV": 1.97, "polarisation_of_plasmon_and_onset": "in the direction in which the crystal conducts best", "lowest_plasmon_eV": 12.98, "interband_onset_eV": null, "reflectance_percent": {"450 nm": 46, "550 nm": 48, "633 nm": 49, "650 nm": 48}, "permittivity_at_633_nm": {"ε1": 5.9, "ε2": 19}, "interband_ε2": {"0.5 eV": 36, "0.75 eV": 28, "1 eV": 21, "1.25 eV": 18, "1.5 eV": 17, "2 eV": 19, "3 eV": 12, "5 eV": 8.8}, "colour_CIELAB": {"L*": 75, "a*": 0, "b*": 2, "C*": 2}, "sunlight_absorbed_by_an_opaque_piece_percent": 51, "daylight_through_a_10_nm_film_percent": 26, "width_of_hyperbolic_range_eV": 0.0, "absorption_of_a_small_sphere_in_water_um2_per_um3": {"400 to 700 nm": 15, "700 to 1350 nm": 5.7}, "mean_interband_ε2_from_800_to_2500_nm": 23}, "ground_state": {"method": "r²SCAN", "program": "dft", "energy_above_hull_meV_per_atom": 19, "magnetic_order": "none"}, "notes_on_the_results": {"notes": ["The free electrons' plasma energy is 2.36 eV (2.9 along b, 2.2 nearly perpendicular to the bc plane and 2.0 at 8° from c). The plasmon is given for light polarised in the direction in which the crystal conducts best. That polarisation's ε₁ first rises through zero at 1.10 eV, but with an ε₂ of 22 that is too damped to count as a plasmon. The lowest zero that is sharp, or has little loss, is the plasmon at 12.98 eV.", "For light polarised in the direction in which the crystal conducts best, the ε₂ of the transitions between bands is already over 1 at 0.3 eV, the lowest energy that is looked at, so no onset is given. A clear window, in which it stays under 1 just above the plasmon, is looked for only where the plasmon lies under 5 eV.", "At 633 nm, depending on the polarisation, the reflectance runs from 46 to 53%, a contrast of 6 points by the unrounded values.", "The absorption of a small sphere of it in water has no strong, clear peak between 0.5 and 5 eV, but rises to 57 μm² per μm³ by 5 eV. The sphere's plasmon needs ε₁ near −3.5 and a small ε₂.", "From 0.38 eV to 1.09 eV, ε₁ is negative for one polarisation and positive for another, and that is the widest of several such stretches. But to count as hyperbolic it has to be larger in size than ε₂ in both, and no such range is 0.05 eV wide. Within that stretch it comes nearest at 0.53 eV, where ε is −9.6 + 37i at 4° from a and 8.5 + 33i nearly perpendicular to the ab plane."]}, "run_times": {"this_property": ["r²SCAN single point with independent-particle optics (10 atoms, 240 k-points, 201 bands, k·p interpolation between the k-points): 77 s on 16 vCPUs (AMD EPYC)."]}}